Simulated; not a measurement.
{"formula": "AgSe", "space_group": "C2/c", "property": "plasma frequency and Fermi velocity", "method": {"name": "r²SCAN", "program": "The DFT code and BoltzTraP2 26.3.1", "known_error": "In our tests on 28 metals, its plasma frequencies missed the measured ones by 13% in the median and were mostly too high, most of all in the magnets Fe and FeSn, at 1.7 and 2.6 times the measured."}, "notes": ["BoltzTraP2 interpolated the bands from 621 irreducible k-points. The sums over the Fermi surface are at 300 K, without spin–orbit coupling. The plasma frequency is Drude's, unscreened. All electrons are taken to have one mean free path λ, which isn't calculated. Correlations that make electrons heavier are left out."], "structure": {"cell": {"a": 6.423, "b": 4.468, "c": 6.557, "beta": 106.67}, "sites": [["Ag", "4c", 0.25, 0.25, 0], ["Se", "4e", 0, 0.1225, 0.25]], "relaxed_in": "r²SCAN", "starting_structure": "a calculated one from the Alexandria database"}, "values": {"plasma_frequency_eV": 4.54, "rms_fermi_velocity_1e5_m_per_s": 7.24, "resistivity_times_mean_free_path_1e-16_ohm_m2": 18.1, "lowest_plasma_frequency_eV": 2.49, "highest_plasma_frequency_eV": 6.91, "resistivity_times_mean_free_path_along_best_axis_1e-16_ohm_m2": 8.21, "resistivity_times_mean_free_path_along_worst_axis_1e-16_ohm_m2": 52.1}, "ground_state": {"method": "r²SCAN", "program": "dft", "energy_above_hull_meV_per_atom": 26, "magnetic_order": "none"}, "notes_on_the_results": {"notes": ["The plasma frequency is 6.91 eV along [10−1], 2.82 at 2° from [101] and 2.49 along b, with a root mean square of 4.54. On their own k-mesh, these sums have 0.34 states per eV and atom at the Fermi level.", "The resistivity times λ is 8.21 × 10⁻¹⁶ Ω m² along [10−1], 39.9 at 2° from [101] and 52.1 along b, with a harmonic mean of 18.1."]}, "run_times": {"this_property": ["r²SCAN single point with band energies, 2 runs (4 atoms, 500 k-points): 14 s (bands at 320 k-points) and 15 s (bands at 242 k-points) on 4 vCPUs (AMD EPYC).", "r²SCAN single point with band energies (4 atoms, 500 k-points, bands at 621 k-points): 6 s on 16 vCPUs (AMD EPYC).", "BoltzTraP2, band interpolation and Boltzmann transport, 2 runs (4 atoms, 2 bands): 7 s (242 irreducible k-points) and 7 s (621 irreducible k-points) on 4 vCPUs (AMD EPYC).", "Together these used 4.5 vCPU-minutes."]}}